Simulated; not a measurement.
{"formula": "Cs2Zr7CBr18", "space_group": "R-3", "property": "relaxed structure and formation energy", "method": {"name": "r²SCAN+rVV10", "program": "dft"}, "notes": ["A learned potential took the relaxation's first steps, and DFT finished it. No distortion of lower symmetry was looked for, except any that an order of spins or orbitals brings, so the crystal may be unstable against one.", "The hull is built from a list of measured and predicted phases of these elements, in the same method. Most of those were relaxed by a learned potential and then loosely by DFT, which in a few left the potential's cell as it was.", "In our tests the cohesive energies of 22 transition metals missed by 0.4 eV per atom on average, and a compound carries its elements' errors in proportion.", "A label such as Zr1 counts that element's sites, in the structure's order.", "Our list of phases has no other structure of this formula, so none was compared.", "Without a U, the gap in r²SCAN+rVV10 of a compound with moments on an open d shell can be several times too narrow.", "r²SCAN+rVV10 can choose the wrong magnetic order, or give one to a crystal that really has none."], "caution": "Some of these results are doubtful; see the notes after them.", "structure": {"cell": {"a": 9.988, "c": 27.508}, "sites": [["Cs", "6c", 0, 0, 0.277], ["Zr", "3a", 0, 0, 0], ["Zr", "18f", 0.0454, 0.205, 0.5477], ["C", "3b", 0, 0, 0.5], ["Br", "18f", 0.0366, 0.2377, 0.9428], ["Br", "18f", 0.0438, 0.2412, 0.1671], ["Br", "18f", 0.0521, 0.2392, 0.3881]], "relaxed_in": "r²SCAN+rVV10", "before_relaxation": {"source": "a guess, made by putting other elements into another crystal's structure, and relaxing or resizing it with learned potentials", "space_group": "R-3", "cell": {"a": 10.214, "c": 27.671}, "sites": [["Cs", "6c", 0, 0, 0.2741], ["Zr", "3a", 0, 0, 0], ["Zr", "18f", 0.0492, 0.201, 0.5473], ["C", "3b", 0, 0, 0.5], ["Br", "18f", 0.0281, 0.2267, 0.9448], ["Br", "18f", 0.0424, 0.2524, 0.1671], ["Br", "18f", 0.0572, 0.237, 0.3885]]}}, "values": {"formation_energy_eV_per_atom": -1.7, "energy_above_hull_meV_per_atom": 0, "cohesive_energy_eV_per_atom": 4.48, "band_gap_eV": 0.16, "gap_is_direct": false, "least_direct_gap_eV": 0.47, "density_g_per_cm3": 4.94, "volume_Å3_per_atom": 28.29, "magnetic_order": "ferromagnetic", "kind_of_order_is_decided_in_this_method": false, "net_moment_μB_per_formula_unit": 2.0, "dimensions_of_bonding": 3, "is_polar": false, "nearest_neighbours_Å": {"Zr–C": 2.28, "Zr–Br": 2.68, "Cs–Br": 3.75}, "neighbours": {"Cs": "12 Br (6 at 3.75, 3 at 3.76 and 3 at 3.80 Å) [CsBr₁₂ anticuboctahedron]", "Zr1": "6 Br at 2.72 Å [ZrBr₆ octahedron]", "Zr2": "1 C at 2.28 Å, 5 Br at 2.68 to 2.93 Å and 4 Zr (2 at 3.22 and 2 at 3.23 Å) [ZrCBr₅ octahedron, angles 81 to 98°]", "C": "6 Zr at 2.28 Å", "Br1": "2 Zr at 2.72 and 2.93 Å (134° apart) and 1 Cs at 3.80 Å", "Br2": "2 Zr at 2.68 and 2.69 Å (74° apart) and 1 Cs at 3.75 Å", "Br3": "2 Zr at 2.69 and 2.70 Å (73° apart) and 2 Cs at 3.75 and 3.76 Å"}, "lowest_mixture_of_other_formulas": [{"formula": "CsZr6CBr14", "space_group": "Cmce", "share_of_atoms": 0.786, "formation_energy_eV_per_atom": -1.666, "structure_is_by_analogy": true}, {"formula": "Cs2ZrBr6", "space_group": "Fm-3m", "share_of_atoms": 0.161, "formation_energy_eV_per_atom": -1.925, "structure_is_by_analogy": true}, {"formula": "ZrBr2", "space_group": "R3m", "share_of_atoms": 0.054, "formation_energy_eV_per_atom": -1.515, "structure_is_from": "our own calculations"}], "energy_above_that_mixture_meV_per_atom": 0}, "notes_on_the_results": {"notes": ["Another state ties with parallel spins, which are shown by convention.", "Through its 6 Br, Zr1 shares corners with 6 Zr (Zr–Br–Zr 134°). Through its 1 C and 5 Br, Zr2 shares edges with 4 Zr, and corners with 2 Zr (Zr–C/Br–Zr 134 to 180°). That count leaves out Cs.", "The formation energy is relative to bcc Cs, ω-Zr (lower in r²SCAN+rVV10 than its usual form), graphite and solid Br₂.", "The magnetic order is undecided, since the lowest states are too close to rank with confidence.", "A distortion to a lower symmetry strains the crystal by up to 0.2% and shifts atoms by up to 0.03 Å, which is averaged out in the structure that is given.", "The band gap runs from the top of the valence bands at the zone-boundary point k = (0.5, 0, 0.5) in the majority spin to the bottom of the conduction bands at Γ in the other. The least direct gap within one spin lies at the zone-boundary point k = (0.5, 0, 0.5). Here k is in the reciprocal axes of the conventional cell."], "on_the_method": {"known_error": "On compounds with a large volume per atom in our tests, it missed measured formation enthalpies by 0.06 eV per atom and volumes by 1.7% on average. Its competing phases and elements may have used any of our builds. Put on one zero, their energies agreed within 0.13 meV per atom in nine of ten, but about one magnetic run in fifty ended in another state."}}, "run_times": {"relaxation_and_ground_state": ["The learned potential PET-MAD, first guess at the structure, which DFT may not use (28 atoms): 14 s on 4 vCPUs (Intel Xeon).", "r²SCAN+rVV10 single point, 10 runs (spin-polarised): from 41 s (28 atoms, 16 k-points, light settings) to 2.8 min (28 atoms, 128 k-points) on 16 vCPUs (Intel Xeon), summing to 15 min.", "r²SCAN+rVV10 relaxation, 2 runs (28 atoms, 4×4×4 k-mesh, spin-polarised): 7.7 min (8 steps) and 9.3 min (6 steps) on 16 vCPUs (Intel Xeon).", "r²SCAN+rVV10 single point, 28 runs: from 7 s (28 atoms, 3×3×3 k-mesh, light settings) to 4.3 min (56 atoms, 64 k-points, spin-polarised) on 16 vCPUs, summing to 24 min.", "r²SCAN+rVV10 relaxation, 3 runs (spin-polarised): from 72 s (28 atoms, 60 k-points, 2 steps) to 3.4 min (28 atoms, 60 k-points, 7 steps) on 16 vCPUs (Intel Xeon), summing to 6.0 min.", "r²SCAN+rVV10 single point with band energies, 3 runs (28 atoms, 60 k-points, spin-polarised): from 1.8 min (bands at 30 k-points) to 2.5 min (bands at 15 k-points) on 16 vCPUs (Intel Xeon), summing to 6.9 min.", "Together these used 18 vCPU-hours."]}}